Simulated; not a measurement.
{"material": "amorphous P₀.₈Sc₀.₂O₂.₃ on GaN", "family": "amorphous insulators on GaN and silicon carbide", "design": {"channel": "GaN", "host": "P", "guest": "Sc", "share": 0.2, "nitrogen": 0}, "what": "one cell of amorphous P₀.₈Sc₀.₂O₂.₃", "formula": "Sc7O78P27", "method": "Quenched from the melt with the learned potential PET-MAD, which also gave the vibrations, and relaxed with its cell in r²SCAN (our DFT code). The gap with vibrations is from one snapshot, so its difference from the gap at rest is noisy. A gap is at Γ. It passes over one filled level for every 20 anions, and up to as many empty ones that are spread over fewer than ten atoms. The optical permittivity is from r²SCAN in VASP.", "check_against_measurements": {"summary": "Barriers for holes were compared with 18 photoemission values from three groups, mostly of simple oxides on GaN. A change of insulator within one group's values was 0.63 eV off, against 1.03 eV for predicting no change, but among the metal oxides alone it was hardly better than predicting no change. Barriers for electrons failed the same check (1.6 eV off, no better than no change), and oxynitrides, the interface's own dipole and the other properties are unchecked.", "properties": {"barrier for holes": {"bar": "missed, with an error in a change of 0.63 eV, where 0.5 was allowed and predicting no change gives 1.03", "least_change_taken_as_resolved": "0.65 eV"}}, "failed": {"barrier for electrons": "an error in a change of 1.63 eV, against a bar of 0.50 and 1.60 for predicting no change"}}, "known_limit": "Against 12 measured cases on GaN and SiC, ten of this method's conduction edges were within about 0.8 eV, as often high as low. MgO's was about 3 eV too low, and that of an oxide of Al and Ti 1.5 eV too high. So a change in the barrier for electrons between insulators was no better than predicting none.", "caveats": ["By our own rule, a cell is partly crystallised if its cations' strongest Bragg peak is over half a perfect crystal's. Glassy ones have 0.15 to 0.4 of it, and some lie between.", "The hybrid's gaps of these glasses can miss those of real films by about 2 eV either way. Silica's is 9.9 eV against a measured 8.9 (Afanas'ev and Stesmans, 2000), and MgO's barriers on GaN are 2.3 eV for holes and 0.1 for electrons, against a measured 1.2 and 2.8 (Supardan and colleagues, 2019)."], "quench_ps": 13.8, "partly_crystallised": false, "density_g_cm3": 2.153, "optical_permittivity_zz": 2.172, "gap_ev": {"r2scan": 4.919, "hse06": 6.412, "dielectric_dependent_pbe0": 9.71, "dielectric_dependent_pbe0_with_vibrations": 9.348}, "cations": {"P": {"anions_around": 4.0, "median_bond_angstrom": 1.544}, "Sc": {"anions_around": 5.714, "median_bond_angstrom": 2.092}}, "largest_force_left_ev_angstrom": 0.043, "structure_from_learned_potential": {"lattice_angstrom": [[12.387, 0.0, 0.0], [0.0, 12.387, 0.0], [0.0, 0.0, 12.387]], "sites_fractional": [["P", 0.0998, 0.3503, 0.5696], ["O", 0.89, 0.5687, 0.7015], ["O", 0.8538, 0.5839, 0.47], ["O", 0.4747, 0.8096, 0.3697], ["O", 0.6681, 0.9121, 0.4254], ["P", 0.4193, 0.7297, 0.6376], ["P", 0.8309, 0.9541, 0.0532], ["O", 0.0785, 0.3043, 0.8091], ["O", 0.7741, 0.1456, 0.3193], ["O", 0.0389, 0.2047, 0.3378], ["O", 0.6465, 0.4076, 0.5566], ["P", 0.6806, 0.1454, 0.658], ["O", 0.1242, 0.9148, 0.4435], ["O", 0.6114, 0.5592, 0.9412], ["O", 0.5059, 0.9091, 0.8808], ["O", 0.2437, 0.537, 0.5143], ["O", 0.7506, 0.5185, 0.3117], ["O", 0.4813, 0.7044, 0.8842], ["O", 0.2074, 0.0942, 0.3902], ["P", 0.5173, 0.3189, 0.3325], ["O", 0.3182, 0.8249, 0.9167], ["O", 0.7698, 0.7204, 0.3377], ["P", 0.0012, 0.9179, 0.4819], ["P", 0.5989, 0.6651, 0.8884], ["O", 0.9307, 0.6079, 0.2874], ["O", 0.4081, 0.3174, 0.2796], ["O", 0.6404, 0.0975, 0.7627], ["O", 0.0657, 0.4364, 0.6608], ["O", 0.0614, 0.6221, 0.5462], ["O", 0.6259, 0.0459, 0.2134], ["P", 0.2248, 0.9935, 0.4668], ["Sc", 0.9118, 0.6849, 0.591], ["O", 0.5943, 0.099, 0.4091], ["O", 0.643, 0.4658, 0.1511], ["O", 0.8215, 0.9556, 0.8067], ["P", 0.6318, 0.5195, 0.2586], ["P", 0.7186, 0.7588, 0.0689], ["O", 0.6462, 0.8561, 0.7258], ["Sc", 0.7494, 0.497, 0.0242], ["O", 0.8884, 0.3626, 0.2019], ["O", 0.9115, 0.5269, 0.0821], ["O", 0.0923, 0.0579, 0.2225], ["Sc", 0.9263, 0.0876, 0.2752], ["P", 0.6561, 0.1217, 0.2978], ["O", 0.5642, 0.4369, 0.3324], ["O", 0.3647, 0.7815, 0.5406], ["P", 0.1285, 0.5496, 0.4796], ["P", 0.3591, 0.8058, 0.4089], ["P", 0.896, 0.499, 0.7991], ["Sc", 0.3157, 0.4627, 0.6433], ["O", 0.828, 0.5414, 0.8901], ["P", 0.054, 0.6044, 0.2558], ["O", 0.5835, 0.2206, 0.6203], ["O", 0.9578, 0.7889, 0.7074], ["Sc", 0.9349, 0.2446, 0.7261], ["P", 0.5537, 0.3366, 0.5699], ["P", 0.883, 0.284, 0.0937], ["O", 0.2181, 0.2293, 0.2457], ["P", 0.923, 0.0051, 0.8502], ["O", 0.0074, 0.9564, 0.6045], ["O", 0.2826, 0.731, 0.3612], ["O", 0.6457, 0.6598, 0.7709], ["O", 0.4534, 0.3761, 0.629], ["O", 0.3443, 0.2643, 0.0898], ["O", 0.4093, 0.8123, 0.7308], ["O", 0.9326, 0.1252, 0.8358], ["O", 0.7444, 0.7224, 0.6035], ["O", 0.2186, 0.3321, 0.5834], ["O", 0.1585, 0.8389, 0.6913], ["O", 0.3189, 0.9285, 0.4098], ["O", 0.1244, 0.5864, 0.3579], ["O", 0.9313, 0.9792, 0.9768], ["O", 0.647, 0.8166, 0.1466], ["O", 0.6641, 0.7591, 0.9479], ["P", 0.0468, 0.8723, 0.7014], ["O", 0.0275, 0.9515, 0.8039], ["O", 0.7477, 0.6462, 0.0958], ["O", 0.5029, 0.2948, 0.4545], ["O", 0.7948, 0.3275, 0.0235], ["O", 0.5832, 0.6281, 0.2737], ["O", 0.8593, 0.974, 0.1677], ["O", 0.5449, 0.7242, 0.6077], ["O", 0.2213, 0.4561, 0.7842], ["O", 0.8242, 0.8236, 0.0426], ["O", 0.0243, 0.5, 0.8409], ["O", 0.0628, 0.4787, 0.2095], ["O", 0.8962, 0.1697, 0.1195], ["O", 0.3838, 0.6181, 0.6654], ["O", 0.7297, 0.9961, 0.0002], ["O", 0.021, 0.2592, 0.5792], ["P", 0.137, 0.145, 0.2948], ["P", 0.4205, 0.8245, 0.8615], ["O", 0.9434, 0.0006, 0.4152], ["O", 0.51, 0.9734, 0.549], ["O", 0.871, 0.3809, 0.7772], ["O", 0.2419, 0.0257, 0.5775], ["P", 0.8229, 0.6141, 0.359], ["O", 0.3884, 0.1137, 0.2379], ["P", 0.6526, 0.7486, 0.6736], ["P", 0.1054, 0.4192, 0.7835], ["Sc", 0.6236, 0.7973, 0.3121], ["P", 0.3423, 0.2138, 0.1953], ["O", 0.9565, 0.8059, 0.478], ["O", 0.0887, 0.6855, 0.1807], ["O", 1.0, 0.3421, 0.0577], ["O", 0.6031, 0.2456, 0.2805], ["P", 0.6081, 0.9984, 0.4892], ["O", 0.7859, 0.2038, 0.6654], ["O", 0.6969, 0.0548, 0.5701], ["Sc", 0.6593, 0.9642, 0.8491], ["P", 0.9703, 0.439, 0.1364], ["O", 0.0778, 0.4283, 0.4688]]}, "structure_after_r2scan": {"lattice_angstrom": [[11.677, -0.01, 0.268], [-0.01, 12.61, 0.016], [0.268, 0.016, 12.569]], "sites_fractional": [["P", 0.1246, 0.349, 0.5696], ["O", 0.902, 0.5675, 0.7043], ["O", 0.8428, 0.5878, 0.4808], ["O", 0.4673, 0.7992, 0.3785], ["O", 0.6683, 0.9095, 0.4196], ["P", 0.4134, 0.7296, 0.6494], ["P", 0.8273, 0.953, 0.0487], ["O", 0.0872, 0.2973, 0.8004], ["O", 0.7627, 0.1388, 0.3246], ["O", 0.0386, 0.1765, 0.3486], ["O", 0.6764, 0.3766, 0.5285], ["P", 0.6795, 0.1352, 0.6519], ["O", 0.1167, 0.9334, 0.4324], ["O", 0.5954, 0.5652, 0.9544], ["O", 0.4809, 0.9088, 0.8918], ["O", 0.2762, 0.5324, 0.5058], ["O", 0.7498, 0.5116, 0.3235], ["O", 0.4599, 0.7078, 0.8952], ["O", 0.2346, 0.0793, 0.347], ["P", 0.5018, 0.3178, 0.3464], ["O", 0.2796, 0.8204, 0.9143], ["O", 0.7838, 0.7096, 0.3298], ["P", 0.9884, 0.9171, 0.4779], ["P", 0.584, 0.6687, 0.9012], ["O", 0.9484, 0.5752, 0.3067], ["O", 0.3847, 0.3135, 0.3023], ["O", 0.6311, 0.0872, 0.7544], ["O", 0.0934, 0.4376, 0.6591], ["O", 0.0767, 0.6134, 0.5229], ["O", 0.6065, 0.0531, 0.2137], ["P", 0.2211, 0.0101, 0.4535], ["Sc", 0.9269, 0.68, 0.5913], ["O", 0.5713, 0.0871, 0.4122], ["O", 0.641, 0.467, 0.1636], ["O", 0.8174, 0.9537, 0.8085], ["P", 0.6275, 0.5156, 0.2714], ["P", 0.7145, 0.7581, 0.0716], ["O", 0.6369, 0.8555, 0.7405], ["Sc", 0.7434, 0.4974, 0.0276], ["O", 0.899, 0.3715, 0.2019], ["O", 0.9171, 0.5284, 0.0756], ["O", 0.0901, 0.0595, 0.2029], ["Sc", 0.9179, 0.0781, 0.2741], ["P", 0.6386, 0.119, 0.302], ["O", 0.551, 0.4338, 0.3419], ["O", 0.3578, 0.7727, 0.552], ["P", 0.1571, 0.5405, 0.4663], ["P", 0.3474, 0.8077, 0.4274], ["P", 0.8976, 0.49, 0.7939], ["Sc", 0.3332, 0.4637, 0.6459], ["O", 0.819, 0.5236, 0.8853], ["P", 0.0735, 0.5948, 0.2568], ["O", 0.5811, 0.2139, 0.6183], ["O", 0.9793, 0.7845, 0.7029], ["Sc", 0.9414, 0.2387, 0.7208], ["P", 0.5687, 0.3288, 0.5658], ["P", 0.8861, 0.2898, 0.1005], ["O", 0.2036, 0.2354, 0.2315], ["P", 0.924, 0.0048, 0.8457], ["O", 0.9901, 0.9565, 0.5986], ["O", 0.2534, 0.7482, 0.3849], ["O", 0.6401, 0.6635, 0.7852], ["O", 0.4841, 0.3903, 0.6375], ["O", 0.3116, 0.3697, 0.121], ["O", 0.399, 0.8125, 0.7389], ["O", 0.9332, 0.1228, 0.8319], ["O", 0.7569, 0.7295, 0.6231], ["O", 0.25, 0.3295, 0.5821], ["O", 0.1758, 0.8693, 0.6598], ["O", 0.3255, 0.9323, 0.436], ["O", 0.1602, 0.5597, 0.3421], ["O", 0.9344, 0.9802, 0.9702], ["O", 0.6439, 0.8123, 0.1574], ["O", 0.6488, 0.762, 0.9597], ["P", 0.0542, 0.881, 0.6869], ["O", 0.0339, 0.9535, 0.7922], ["O", 0.7472, 0.6472, 0.0915], ["O", 0.4877, 0.2948, 0.4672], ["O", 0.7924, 0.3311, 0.0344], ["O", 0.5775, 0.623, 0.2889], ["O", 0.8547, 0.9746, 0.1604], ["O", 0.5472, 0.7239, 0.6191], ["O", 0.2412, 0.4457, 0.7916], ["O", 0.8238, 0.8249, 0.0382], ["O", 0.0288, 0.487, 0.8397], ["O", 0.0859, 0.4851, 0.1861], ["O", 0.8964, 0.1784, 0.1306], ["O", 0.3759, 0.6206, 0.6815], ["O", 0.7195, 0.9932, 0.0013], ["O", 0.0382, 0.2622, 0.5805], ["P", 0.1393, 0.1367, 0.2796], ["P", 0.395, 0.8237, 0.8686], ["O", 0.9157, 0.986, 0.4117], ["O", 0.508, 0.9566, 0.5598], ["O", 0.8726, 0.3768, 0.7608], ["O", 0.2157, 0.0739, 0.5488], ["P", 0.8282, 0.6047, 0.3661], ["O", 0.397, 0.177, 0.1484], ["P", 0.6536, 0.7507, 0.6896], ["P", 0.1189, 0.411, 0.7823], ["Sc", 0.6265, 0.7861, 0.3192], ["P", 0.329, 0.2702, 0.1772], ["O", 0.9613, 0.8013, 0.4789], ["O", 0.0943, 0.6917, 0.199], ["O", 0.01, 0.3445, 0.0524], ["O", 0.5898, 0.2434, 0.2923], ["P", 0.6036, 0.9901, 0.4893], ["O", 0.792, 0.19, 0.6596], ["O", 0.6978, 0.0512, 0.5601], ["Sc", 0.6433, 0.9668, 0.8555], ["P", 0.9825, 0.4439, 0.1265], ["O", 0.1044, 0.4204, 0.4678]]}, "run_times": ["r²SCAN and HSE06 on the channel's crystal in our DFT code (4 atoms): 11 s on 16 vCPUs (Intel Xeon).", "melt, quench and vibrations of the glass with PET-MAD, 6 runs (112 atoms): 2,142 to 3,061 s each on 4 vCPUs (AMD EPYC).", "r²SCAN relaxation of the glass in our DFT code, 5 runs (112 atoms): 196 to 743 s each on 16 vCPUs (AMD EPYC, Intel Xeon).", "levels of the glass in our DFT code, once with HSE06 and twice with dielectric-dependent PBE0, 5 runs (112 atoms): 290 to 446 s each on 16 vCPUs (AMD EPYC, Intel Xeon).", "r²SCAN relaxation of the glass in our DFT code, with no result: 1,686 s on 16 vCPUs (Intel Xeon).", "melt and quench of the insulator on the channel with PET-MAD, 10 runs (289 atoms): 898 to 2,564 s each on 16 vCPUs (AMD EPYC, Intel Xeon).", "r²SCAN relaxation of the stack in our DFT code, 10 runs (379 atoms): 426 to 1,773 s each on 16 vCPUs (AMD EPYC, Intel Xeon)."]}